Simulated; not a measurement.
{"formula": "Sc2Ni", "space_group": "Fd-3m", "property": "surface energy and work function", "of": {"face": "(1 1 1)", "termination": "half a plane of Sc, with 3 Sc at 0.43 Å beneath it as cut"}, "method": {"name": "r²SCAN on a slab", "program": "dft", "known_error": "In our r²SCAN tests, work functions were 0.2 eV too low on average and up to 0.7 (37 faces of 16 crystals), and five elements' mean surface energies within 21% of measurement; compounds' are untested."}, "notes": ["The slab has no spin, so any moment that Ni would take up at the face is left out.", "The surface stress is rough: in our test on one face of a metal, it went from 0.8 to 1.9 N/m with the mesh and the thickness.", "The cut leaves half of one plane on each side, and a face that ends in a whole plane can have very different values.", "The cut breaks 33.3 Sc–Sc (3.12 to 3.21 Å) and 14.3 Sc–Ni (2.62 to 2.83 Å) bonds per nm², for the two new faces together.", "The slab is bare and stoichiometric. A learned potential (PET-OMat) chose its cut and starting positions, from which r²SCAN relaxed it, with its middle held. A reconstruction may have been missed, and no other thickness was tried.", "The remaining notes are on the crystal's structure and ground state.", "A real form can lie above another if it is made at high pressure or temperature. DFT can also misrank two forms, as r²SCAN puts rutile above anatase, and hcp Co above bcc."], "caution": "Some of these results are doubtful; see the notes after them.", "structure": {"origin_choice": 2, "cell": {"a": 12.063}, "sites": [["Sc", "16c", 0, 0, 0], ["Sc", "48f", 0.4389, 0.125, 0.125], ["Ni", "32e", 0.2097, 0.2097, 0.2097]], "relaxed_in": "r²SCAN", "starting_structure": "a calculated one from the Materials Project", "slab": {"atoms": 96, "thickness_A": 13.9, "surface_cell": {"a": 8.53, "b": 14.77, "gamma": 90.0}}}, "values": {"surface_energy_J_per_m2": 1.52, "work_function_eV": 2.84, "tensile_surface_stress_averaged_over_directions_N_per_m": 1.4, "outer_atoms_move_out_from_slab_middle_A": {"Sc": -1.93}}, "ground_state": {"method": "r²SCAN", "program": "dft", "energy_above_hull_meV_per_atom": 16, "magnetic_order": "none"}, "notes_on_the_results": {"notes": ["Relaxing forms new Sc–Ni bonds of 2.49 Å in place of severed ones.", "It moves Sc atoms by up to 2.0 Å, so the values are of a face that has rearranged, and may no longer end as it was cut.", "Another cut of this face gives 1.43 J/m², as the mean of its two sides.", "Another cut of this face gives 1.47 J/m², as the mean of its two sides.", "The remaining notes are on the crystal's structure and ground state.", "The crystal lies 16 meV per atom above another structure of this formula, one built by analogy with a form of Sc₂Pt, in space group Pnma."]}, "run_times": {"this_property": ["The learned potential PET-OMat, first guess at the structure, which DFT may not use (24 atoms): 8 s on 4 vCPUs (AMD EPYC).", "The learned potential PET-OMat, screening and relaxations of candidate slabs, 4 runs: from 81 s (at most 112 atoms, 1 face) to 3.9 min (at most 112 atoms, 6 faces) on 16 vCPUs, summing to 9.5 min.", "r²SCAN relaxation in a fixed cell, 7 runs (cell with vacuum): from 66 s (48 atoms, 25 k-points, 6 steps) to 7.7 min (96 atoms, 15 k-points, 13 steps) on 16 vCPUs (AMD EPYC), summing to 29 min.", "r²SCAN single point, 12 runs: from 50 s (24 atoms, 539 k-points) to 5.1 min (96 atoms, 28 k-points, cell with vacuum) on 16 vCPUs (AMD EPYC), summing to 30 min.", "Together these used 18 vCPU-hours.", "These runs were for 7 cuts of its faces together."]}}